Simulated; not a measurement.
{"formula": "RbPb2Br5", "space_group": "I4/mcm", "property": "the gap and the moments in a hybrid functional", "method": {"name": "a hybrid functional, starting from the crystal as relaxed in r²SCAN+rVV10", "program": "dft", "settings": {"hybrid": "B3LYP"}, "run_in": "B3LYP", "as_run": ["The DFT code calculated the crystal as relaxed in r²SCAN+rVV10, with no atom moved, in B3LYP, which has 20% exact exchange at every range, with parameters fitted to molecules."], "in_general": "Bands and any moments are made self-consistent in the hybrid from the ground state's magnetic order, with atoms held and without spin–orbit coupling. The less a crystal screens, the more exact exchange it needs. In our tests against 125 nonmagnetic solids' measured gaps, HSE06 was mostly nearer where PBE0 gave under 5 eV, which averaged 0.5 too wide. PBE0 was nearer above. Beyond 6.5 eV both fell short. The DFT code gives the levels and the moments, and our own scripts find the band edges among them.", "caveats": ["Spin–orbit coupling, which is left out, may narrow this gap. In our tests on 186 insulators with lead, pooled over methods from PBE and r²SCAN to hybrids and G₀W₀, it took 0.3 eV off the gap in the median, and up to 1.4."]}, "notes": ["The DFT code calculated the crystal as relaxed in r²SCAN+rVV10, with no atom moved, in B3LYP, which has 20% exact exchange at every range, with parameters fitted to molecules."], "values": {"band_gap_by_B3LYP_in_eV": 4.2}, "structure": {"cell": {"a": 8.394, "c": 14.41}, "sites": [["Rb", "4a", 0, 0, 0.25], ["Pb", "8h", 0.1633, 0.6633, 0], ["Br", "4c", 0, 0, 0], ["Br", "16l", 0.1549, 0.6549, 0.3629]], "relaxed_in": "r²SCAN+rVV10", "starting_structure": "a measured one from the Crystallography Open Database"}, "notes_on_the_results": {"notes": ["Band gap (B3LYP): 4.20 eV, indirect, from a point near k = (0.56, 0, 0.03) to the zone-boundary point k = (0, 0, 1). The least direct gap is 4.33 eV, at the zone-boundary point k = (0, 0, 1). Spin–orbit coupling, which is left out, may narrow this gap. In our tests on 186 insulators with lead, pooled over methods from PBE and r²SCAN to hybrids and G₀W₀, it took 0.3 eV off the gap in the median, and up to 1.4. r²SCAN+rVV10's own gap is 3.35 eV, and its least direct gap is 3.48 eV. Here k is in the reciprocal axes of the conventional cell."]}, "run_times": {"this_calculation": ["B3LYP single point with band energies (16 atoms, 16 k-points, bands at 3 k-points): 37 s on 16 vCPUs (AMD EPYC)."]}}